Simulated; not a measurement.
{"property": "binding energies and charge levels of a defect pair", "host": "monoclinic HfO₂", "formula": "HfO2", "space_group": "P2_1/c", "defect": "F on a site of O next to Ti on a site of Hf", "symbol": "F_O–Ti_Hf", "method": "The defects' values and the gaps are calculated by DFT, and not measured. The main ones are the hybrid HSE06's, with PBE0's and r²SCAN's beside them where those were obtained. The program is the DFT code, a plane-wave PAW code, at 420 eV, with one mean-value k-point in each supercell. In every functional the cell is held at r²SCAN's lattice, and the host's sites and the distances between them are r²SCAN's. At each charge r²SCAN relaxed many starts in the small cell (sites, bonds made or broken, spins and random moves), and the best of those in the main cell. HSE06 then relaxed the best few at the charges that might be stable, with further starts where a carrier might settle on one atom. PBE0, whose gap is wider, relaxed HSE06's lowest states again. Charged cells have Kumagai and Oba's correction (Phys. Rev. B 89, 195205), by our own code, with the static permittivity. Band edges are the perfect crystal's in the same functional, a hybrid's from a coarse mesh plus r²SCAN's change to a fine one, and they aren't shifted to the measured gap. As a check of the size, r²SCAN's lowest structures were relaxed again in the large cell. There is no spin–orbit coupling, dispersion term or vibrational energy. Each run's spin is collinear and fixed. Open shells with no net spin were tried only on dangling bonds in a covalent crystal, or where some moments had turned over by themselves. Holes on separate anions were mostly tried only with parallel spins, so their net spin is undecided.", "known_error": "Against 60 measured levels of pairs, most of them in Si and none a deep one in an oxide, this method's HSE06 missed by 0.09 eV on average and by at most 0.42, so close levels or spins may be in the wrong order, and 14 of the 60 came out metastable or at or beyond a band's edge. Against 18 measured binding energies HSE06 missed by 0.21 eV on average and by at most 0.74, nearly always binding too strongly. Other functionals' values weren't checked against measurements. Levels in wide-gap oxides and nitrides are probably less sure, since they move with the share of exact exchange. The large cell moved about 95% of r²SCAN's levels and bindings by 0.09 eV or less, though it tends to move a layered host's further. Searching 61 defects again, with three times the random moves, found a lower state in HSE06 for 5 of them, by 0.2 to 0.5 eV, and at 7 of 183 stable charges.", "definitions": "The two parts are nearest neighbours of their kinds of site, and an interstitial lies beside its partner or on an atom beside it. A binding energy is the separate parts' energy less the pair's, so it's positive where they attract. At a fixed charge the parts share it in the cheapest way that their counted states allow, which may leave a hole (h⁺) or an electron (e⁻) to the crystal. At a given Fermi level each has its own stable charge, and electrons come and go at that level. A neutral defect is the lowest of its neutral state and its charged ones with their carriers given to the crystal, at the band's edge or self-trapped. Each charge has the lowest sites, shape and spin that were found for it, so a level may join states on unlike sites. Levels are thermodynamic. Stable charges, structures and unlabelled values are HSE06's. A level at or just beyond an edge is of a localised state, and may lie inside the real gap, above all where HSE06's is too narrow. Another functional's values are for the same charges, from its own valence band, and may lie outside its own gap. They're left out where no such state was obtained in it, or its lowest isn't counted. A state isn't counted if a carrier has over 30% of its weight spread on the far half of the atoms, so shallow, hydrogen-like levels are missing, and such a donor or acceptor shows as charged across the gap. Nor is one in which the host breaks down at an extreme charge, by joining its anions with more holes than the parts bring or by further atoms leaving their sites, though most that have a milder charge's shape do count, as do most pairs with v_O at +2. Such states weren't searched in full. A state's energy is its cell's less the perfect cell's, with its electrons exchanged at the valence band's top and no reservoir for its atoms. Its nearest atoms are in Å from its middle. An atom's moment is the spin in its share of the cell, which can be a neighbour's dangling bond's. A small v is a vacancy.", "notes_with_values_in_HSE06_unless_they_name_another_method": ["Some of these results are doubtful; see the notes after them."], "band_gap_eV": {"HSE06": 5.69, "PBE0": 6.45, "r2SCAN": 4.59}, "binding_energies": {"at_fixed_charge": [{"reaction": "F_O(+1) + Ti_Hf(0) → F_O–Ti_Hf(+1)", "binding_eV": {"HSE06": 0.12, "PBE0": 0.12, "r2SCAN": 0.12, "r2SCAN_in_the_large_cell": 0.12}}, {"reaction": "F_O(+1) + Ti_Hf(-1) → F_O–Ti_Hf(0)", "binding_eV": {"HSE06": 0.56, "PBE0": 0.57, "r2SCAN": 0.54, "r2SCAN_in_the_large_cell": 0.54}}, {"reaction": "F_O(+1) + Ti_Hf(-2) → F_O–Ti_Hf(-1)", "binding_eV": {"HSE06": 0.95, "PBE0": 0.95, "r2SCAN": 0.87, "r2SCAN_in_the_large_cell": 0.86}}], "by_fermi_level_in_HSE06": [{"fermi_level": "the host's own trapped hole's", "reaction": "F_O(+1) + Ti_Hf(+1) + e⁻ → F_O–Ti_Hf(+1)", "binding_eV": {"HSE06": -0.08}}, {"fermi_level": "mid-gap", "reaction": "F_O(+1) + Ti_Hf(0) → F_O–Ti_Hf(+1)", "binding_eV": {"HSE06": 0.12}}, {"fermi_level": "the conduction band's bottom", "reaction": "F_O(-1) + Ti_Hf(-2) → F_O–Ti_Hf(-1) + 2 e⁻", "binding_eV": {"HSE06": 0.74}}], "between_neutral_defects_in_HSE06": {"binding_eV": {"HSE06": 2.35}, "with_their_carriers_in_the_crystal": []}, "further_apart_in_r2SCAN": {"charge": 1, "about": "Some pairings beyond nearest neighbours, on the nearest pair's kinds of site, each relaxed once at its spin, with no search. A negative energy means that it's bound more strongly.", "pairings": [{"sites_apart_Å": 3.57, "energy_above_the_nearest_pair_eV": {"r2SCAN": 0.08}}, {"sites_apart_Å": 3.73, "energy_above_the_nearest_pair_eV": {"r2SCAN": 0.14}}, {"sites_apart_Å": 3.92, "energy_above_the_nearest_pair_eV": {"r2SCAN": 0.15}}, {"sites_apart_Å": 4.28, "energy_above_the_nearest_pair_eV": {"r2SCAN": 0.08}}, {"sites_apart_Å": 4.52, "energy_above_the_nearest_pair_eV": {"r2SCAN": 0.1}}, {"sites_apart_Å": 4.77, "energy_above_the_nearest_pair_eV": {"r2SCAN": 0.13}}, {"sites_apart_Å": 4.87, "energy_above_the_nearest_pair_eV": {"r2SCAN": 0.06}}, {"sites_apart_Å": 4.98, "energy_above_the_nearest_pair_eV": {"r2SCAN": 0.1}}]}}, "stable_charges_in_HSE06": [1, 0, -1], "charge_transition_levels": [{"transition": "(+1/0)", "above_valence_band_eV": {"HSE06": 3.29, "PBE0": 3.67, "r2SCAN": 2.91, "r2SCAN_in_the_large_cell": 2.91}, "below_conduction_band_in_HSE06_eV": 2.39}, {"transition": "(0/-1)", "above_valence_band_eV": {"HSE06": 4.93, "PBE0": 5.32, "r2SCAN": 4.12, "r2SCAN_in_the_large_cell": 4.13}, "below_conduction_band_in_HSE06_eV": 0.76}], "parts_alone": {"F_O": {"stable_charges_in_HSE06": [1, 0, -1], "charge_transition_levels": [{"transition": "(+1/0)", "above_valence_band_eV": {"HSE06": 5.53, "PBE0": 5.93}, "below_conduction_band_in_HSE06_eV": 0.16}, {"transition": "(0/-1)", "above_valence_band_eV": {"HSE06": 5.65, "PBE0": 6.05}, "below_conduction_band_in_HSE06_eV": 0.04}]}, "Ti_Hf": {"stable_charges_in_HSE06": [1, 0, -1, -2], "charge_transition_levels": [{"transition": "(+1/0)", "above_valence_band_eV": {"HSE06": 0.31, "PBE0": 0.69}, "below_conduction_band_in_HSE06_eV": 5.38}, {"transition": "(0/-1)", "above_valence_band_eV": {"HSE06": 3.74, "PBE0": 4.12, "r2SCAN": 3.33, "r2SCAN_in_the_large_cell": 3.33}, "below_conduction_band_in_HSE06_eV": 1.95}, {"transition": "(-1/-2)", "above_valence_band_eV": {"HSE06": 5.31, "PBE0": 5.71, "r2SCAN": 4.45, "r2SCAN_in_the_large_cell": 4.45}, "below_conduction_band_in_HSE06_eV": 0.38}]}}, "states": [{"method": "HSE06", "charge": 1, "stable_for_fermi_levels_eV": [0.0, 3.29], "net_spin_μB": 0, "structure": "One F lies on a 3-fold site of O, with 1 Ti at 2.14 Å, 2 Hf at 2.19 to 2.27 Å and 7 O at 2.47 to 2.78 Å. One Ti lies on a 7-fold site of Hf, with 6 O at 1.87 to 2.28 Å and 1 F at 2.14 Å. Those two atoms are 2.14 Å apart.", "energy_eV": {"HSE06": 12979.972}, "of_which_Kumagai_Oba_correction_eV": -0.052, "nearest_atoms": ["F -0.87 -0.61 -0.13", "Ti 0.87 0.61 0.13", "O -0.36 1.85 0.79", "O 2.28 1.56 -0.80", "O 1.38 -0.88 1.43", "O 0.04 1.10 -1.67", "O 1.90 1.54 1.71", "Hf -2.20 -2.20 0.59", "Hf -1.70 0.09 -2.12", "O 1.83 -1.05 -1.10", "O -3.15 -1.08 -1.07", "O -1.40 -1.44 2.39", "O -0.43 -3.17 0.79", "O -0.54 -1.44 -2.77", "O -2.76 1.57 -0.87"], "next_state_found": {"method": "HSE06", "higher_by_eV": {"HSE06": 0.07}, "net_spin_μB": 0, "structure": "One F lies on a 3-fold site of O, with 2 Hf at 2.11 to 2.14 Å, 1 Ti at 2.33 Å and 4 O at 2.43 to 2.72 Å. One Ti lies on a 7-fold site of Hf, with 6 O at 1.89 to 2.23 Å and 1 F at 2.33 Å. Those two atoms are 2.33 Å apart."}}, {"method": "HSE06", "charge": 0, "stable_for_fermi_levels_eV": [3.29, 4.93], "net_spin_μB": 1, "structure": "One F lies on a 3-fold site of O, with 2 Hf at 2.13 to 2.24 Å, 1 Ti at 2.21 Å and 5 O at 2.51 to 2.75 Å. One Ti lies on a 7-fold site of Hf, with 6 O at 1.99 to 2.32 Å and 1 F at 2.21 Å. Those two atoms are 2.21 Å apart. Its largest moments, in μB, are 0.90 on Ti.", "energy_eV": {"HSE06": 12983.265}, "of_which_Kumagai_Oba_correction_eV": 0, "nearest_atoms": ["F -0.65 -0.80 0.40", "Ti 0.65 0.80 -0.40", "O -1.11 1.73 -0.57", "O -0.16 -0.01 -2.13", "O 1.69 2.24 -1.51", "O 1.27 2.15 1.10", "Hf -2.40 -1.97 0.12", "O 2.19 -0.42 -1.30", "Hf 0.19 -1.51 2.36", "O 1.65 -0.38 1.32", "O -1.55 -2.56 1.98", "O -1.01 0.00 3.01", "O -1.13 -3.38 -0.59", "O -2.96 -0.47 -1.26", "O -3.38 -0.38 1.34", "O 1.21 -3.02 1.11"], "next_state_found": {"method": "HSE06", "higher_by_eV": {"HSE06": 0.06}, "net_spin_μB": 1, "structure": "One F lies on a 3-fold site of O, with 1 Ti at 2.13 Å, 2 Hf at 2.16 to 2.25 Å and 6 O at 2.48 to 2.78 Å. One Ti lies on a 7-fold site of Hf, with 6 O at 2.02 to 2.24 Å and 1 F at 2.13 Å. Those two atoms are 2.13 Å apart. Its largest moments, in μB, are 0.89 on Ti."}}, {"method": "HSE06", "charge": -1, "stable_for_fermi_levels_eV": [4.93, 5.69], "net_spin_μB": 2, "structure": "One F lies on a 3-fold site of O, with 2 Hf at 2.11 to 2.22 Å, 1 Ti at 2.21 Å and 2 O at 2.50 to 2.57 Å. One Ti lies on a 7-fold site of Hf, with 6 O at 2.12 to 2.33 Å and 1 F at 2.21 Å. Those two atoms are 2.21 Å apart. Its largest moments, in μB, are 1.64 on Ti.", "energy_eV": {"HSE06": 12988.193}, "of_which_Kumagai_Oba_correction_eV": 0.232, "nearest_atoms": ["F -0.67 -0.79 0.40", "Ti 0.67 0.79 -0.40", "Hf -2.42 -1.92 0.10", "O -1.17 1.82 -0.62", "O -0.19 0.01 -2.22", "O 1.72 2.34 -1.56", "Hf 0.18 -1.46 2.34", "O 1.26 2.26 1.15", "O 2.26 -0.43 -1.39", "O 1.69 -0.37 1.35", "O -1.57 -2.52 1.97", "O -1.03 0.05 2.99", "O -1.15 -3.34 -0.61", "O -2.98 -0.42 -1.29", "O -3.40 -0.33 1.32", "O 1.19 -2.98 1.09"], "next_state_found": {"method": "HSE06", "higher_by_eV": {"HSE06": 0.2}, "net_spin_μB": 2, "structure": "One Ti lies on a 7-fold site of Hf, with 6 O at 2.12 to 2.30 Å and 1 F at 2.31 Å. One F lies on a 3-fold site of O, with 2 Hf at 2.14 Å, 1 Ti at 2.31 Å and 4 O at 2.57 to 2.71 Å. Those two atoms are 2.31 Å apart. Its largest moments, in μB, are 1.64 on Ti."}}, {"method": "HSE06", "charge": -2, "stable_for_fermi_levels_eV": null, "net_spin_μB": 1, "structure": "One F lies on a 3-fold site of O, with 2 Hf at 2.16 to 2.19 Å, 1 Ti at 2.22 Å and 5 O at 2.50 to 2.80 Å. One Ti lies on a 7-fold site of Hf, with 6 O at 2.12 to 2.33 Å and 1 F at 2.22 Å. Those two atoms are 2.22 Å apart. Its largest moments, in μB, are 1.64 on Ti and -0.27 on Hf.", "energy_eV": {"HSE06": 12993.996}, "of_which_Kumagai_Oba_correction_eV": 0.593}, {"method": "HSE06", "charge": -3, "stable_for_fermi_levels_eV": null, "net_spin_μB": 2, "structure": "One F lies between the sites, with 3 Hf at 2.08 to 2.48 Å and 6 O at 2.38 to 2.62 Å. One Ti lies on a 7-fold site of Hf, with 6 O at 2.11 to 2.34 Å. A 4-fold site of O is empty, 1.52 Å from the F and 1.99 Å from the Ti. Those two atoms are 3.51 Å apart. Its largest moments, in μB, are 1.45 on Ti.", "energy_eV": {"HSE06": 13000.761}, "of_which_Kumagai_Oba_correction_eV": 1.191}], "search": {"charges_tried": [-3, -2, -1, 0, 1, 2, 3], "r2SCAN_relaxations_in_the_small_cell": 405, "r2SCAN_relaxations_in_the_main_cell": 25, "HSE06_relaxations": 17}, "host_crystal": {"lattice": "relaxed in r²SCAN", "primitive_cell_Å": ["5.1140 0.0000 -0.0063", "0.0000 5.1815 0.0000", "-0.8642 0.0000 5.2243"], "atoms_Å": ["Hf 0.8923 0.2168 1.5230", "Hf 3.3574 4.9648 3.6950", "Hf 3.7896 2.8075 1.0828", "Hf 0.4602 2.3740 4.1351", "O -0.1845 3.8465 2.7241", "O 4.4343 1.3350 2.4938", "O 4.0022 1.2557 5.1060", "O 0.2476 3.9258 0.1120", "O 1.6318 0.8613 3.4243", "O 2.6180 4.3202 1.7937", "O 2.1859 3.4521 4.4058", "O 2.0639 1.7294 0.8121"], "static_permittivity_in_r2SCAN_xx_yy_zz": [19.8, 18.3, 15.0], "supercells": {"small": {"atoms": 96, "nearest_image_Å": 10.6}, "main": {"atoms": 144, "nearest_image_Å": 12.4, "matrix": [[-1, 2, -1], [1, 2, 1], [2, -1, -1]], "k_point": [0.23, -0.23, -0.208]}, "large": {"atoms": 288, "nearest_image_Å": 15.9}}}, "notes_on_the_results": {"notes_with_values_in_HSE06_unless_they_name_another_method": ["As the cell gives it, F_O would also take the charge -2 within 0.3 eV of the conduction band. That isn't counted, as those electrons may be the host's own, and so may those of any level as near to that band.", "In HSE06 the host traps a hole by itself, 0.10 eV from the band's edge, so a further one that a defect holds no more than 0.05 eV deeper isn't counted."]}, "run_times": ["search of many r²SCAN relaxations, four at a time, in the small cell, 10 runs (96 atoms): 1,681 to 4,710 s each on 16 vCPUs (AMD EPYC).", "r²SCAN relaxation, in the main cell, 34 runs: 66 to 352 s each on 8 vCPUs (AMD EPYC, Intel Xeon).", "HSE06 band edges, in the primitive cell (12 atoms): 17 s on 32 vCPUs (AMD EPYC).", "r²SCAN band edges, in the primitive cell, 2 runs (12 atoms): 8 to 42 s each on 32 vCPUs (AMD EPYC).", "HSE06 relaxation, in the main cell, 18 runs: 7 to 27 s each on one H100.", "r²SCAN relaxation, in the large cell: 94 s on 32 vCPUs (AMD EPYC).", "r²SCAN relaxation, in the large cell, 4 runs: 7 to 23 s each on one H100.", "PBE0 relaxation, in the main cell, 6 runs: 6 to 17 s each on one H100.", "PBE0 band edges, in the primitive cell (12 atoms): 15 s on 32 vCPUs (AMD EPYC)."]}